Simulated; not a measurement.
{"formula": "C8H6N2", "space_group": "P2_12_12_1", "property": "effective masses", "method": {"name": "r²SCAN+rVV10 without spin–orbit coupling or phonons, as the bare bands' conductivity masses, averaged over each edge's carriers at 300 K", "program": "The DFT code and BoltzTraP2 26.3.1"}, "notes": ["A carrier's mass is the harmonic mean over directions.", "The distance to the next band is the least at one k-point, among the states within 0.1 eV of the edge.", "Coordinates of k are in the reciprocal axes of the conventional cell.", "The remaining notes are on the crystal's structure and ground state.", "In a crystal of molecules, the gap in r²SCAN+rVV10 was typically 35 to 45% narrower than by G₀W₀ in our tests."], "caution": "The crystal's structure or ground state is in some doubt; see the notes after the results.", "structure": {"cell": {"a": 3.759, "b": 7.019, "c": 22.793}, "sites": [["C", "4a", -0.0092, 0.1474, 0.3562], ["C", "4a", -0.0936, 0.9088, 0.454], ["C", "4a", 0.196, 0.3419, 0.1018], ["C", "4a", 0.1484, 0.4623, 0.1517], ["C", "4a", 0.0885, 0.2086, 0.4111], ["C", "4a", 0.1254, 0.77, 0.7102], ["C", "4a", 0.0763, 0.8884, 0.6607], ["C", "4a", 0.0501, 0.0872, 0.46], ["H", "4a", 0.0148, 0.2383, 0.3178], ["H", "4a", 0.0462, 0.8229, 0.753], ["H", "4a", -0.1294, 0.8173, 0.4917], ["H", "4a", -0.0369, 1.0296, 0.6666], ["H", "4a", 0.1936, 0.3512, 0.4173], ["H", "4a", 0.3667, 0.8649, 1.0031], ["N", "4a", 0.3369, 0.1642, 0.1073], ["N", "4a", 0.2385, 0.4019, 0.2064]], "relaxed_in": "r²SCAN+rVV10", "starting_structure": "a measured one from the Crystallography Open Database"}, "values": {"electron_mass_mₑ": 12, "electron_masses_by_direction_mₑ": {"along b": 5.4, "along a": 31, "along c": 44}, "electron_density_of_states_mass_mₑ": 14, "effective_density_of_conduction_states_at_300_K_per_cm3": 1.3e+21, "conduction_bottom_at": "zone-boundary point k = (0, 0.5, 0)", "distance_to_the_next_conduction_band_eV": 0.0, "hole_mass_mₑ": 3.9, "hole_masses_by_direction_mₑ": {"along b": 2.1, "along c": 5.6, "along a": 9.6}, "hole_density_of_states_mass_mₑ": 4.2, "effective_density_of_valence_states_at_300_K_per_cm3": 2.1e+20, "valence_top_at": "Γ", "distance_to_the_next_valence_band_eV": 0.0}, "ground_state": {"method": "r²SCAN+rVV10", "program": "dft", "energy_above_hull_meV_per_atom": 231, "magnetic_order": "none"}, "notes_on_the_results": {"notes": ["Two bands meet at the conduction bottom, to within 5 meV.", "The remaining notes are on the crystal's structure and ground state.", "The crystal's relaxation moved far from the starting structure.", "Its volume ends 10% smaller and its cell's a ends 7% shorter than in the measured structure from which it began. The calculation leaves out thermal and zero-point expansion."], "on_the_method": {"known_error": "We have no test on crystals of molecules or on bands as narrow as its electrons' and holes', whose masses depend strongly on the functional, and whose real carriers often hop as small polarons."}}, "run_times": {"this_property": ["r²SCAN+rVV10 single point with band energies, 6 runs (64 atoms, 18 k-points): from 4 s (bands at 1 k-point) to 2.9 min (bands at 320 k-points) on 16 vCPUs, summing to 7.3 min.", "BoltzTraP2, band interpolation and Boltzmann transport (64 atoms, 12 bands, 266 irreducible k-points): 5 s on 4 vCPUs (AMD EPYC).", "Together these used 1.9 vCPU-hours."]}}